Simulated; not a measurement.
{"material": "Fd-3m ZrMo₂(111) on P6₃/mmc Ti₂AlC(0001)", "family": "joints between two conductors", "design": {"substrate": "Ti2AlC", "film": "ZrMo2", "fit": 1}, "method": "One abrupt interface between two stoichiometric slabs in vacuum, at 0 K, with the film strained to the substrate. Indices are on the axes of each space group's standard setting. Each crystal was relaxed beforehand in r²SCAN+rVV10 in VASP. The learned potential PET-MAD ranked its faces and endings, and with D3 chose the arrangement, and but for magnetic metals and some other magnets set the film's thinning and inner displacements and each slab's far face, which DFT holds as they are. r²SCAN+rVV10 in our DFT code (PAW, 480 eV, dipole correction) relaxed up to 6 Å on each side of the interface, and the same atoms of each slab alone, for up to three pairs of endings. The values are those of the pair with the highest work of separation less the cost of its two cuts, which is the potential's less what the bare slabs gain in DFT.", "check_against_measurements": {"summary": "The works were compared with published values for 30 pairs. The 6 pairs of solid elements, whose values rest on estimated surface energies, were 0.27 J/m² off (root mean square), but the 24 of a metal on a carbide, nitride or boride, mostly measured as liquid drops and then raised by 28% (the median by which the solid metals' calculated surface energies exceed their liquids' measured surface tensions), were 1.3 J/m² too high on average, and their differences hardly beat predicting none (1.15 against 1.26 J/m²). The work functions of 41 faces, nearly all of elements, were 0.31 eV off, and 0.11 eV too low on average. Works between other compounds, and the distance, are unchecked. About a fifth of the library was added after this comparison: most of its magnets, ordered alloys and semimetals, every crystal of over 24 atoms, and those with Pr, Nd or a noble gas.", "properties": {"work of separation": {"bar": "missed, with an error in a change of 1.18 J/m², against a bar of 0.45 and 1.44 for predicting no change", "least_change_taken_as_resolved": "1.45 J/m²"}, "contact potential": {"bar": "missed, with an error in a change of 0.41 eV, against a bar of 0.30 and 0.82 for predicting no change", "least_change_taken_as_resolved": "0.45 eV"}}}, "warnings": ["Nothing tests how far the two crystals would react in time, or whether this interface could be grown. Other faces, endings or oxygen contents can give very different values."], "substrate": {"formula": "Ti2AlC", "space_group": "P6_3/mmc", "lattice_lengths_A": [3.052, 3.052, 13.682], "face": "(0001)", "cells_in_the_ending": 1, "outer_planes_before_relaxing": "Ti, C at 1.1 Å, Ti at 2.3 Å", "on_the_relaxed_bare_face": "each element's outermost atom lies at a depth of 0.0 Å for Ti, 1.1 Å for C and 4.6 Å for Al", "bare_work_function_eV": 4.82}, "film": {"formula": "ZrMo2", "space_group": "Fd-3m", "lattice_lengths_A": [7.587, 7.587, 7.587], "face": "(111)", "cells_in_the_ending": 1, "outer_planes_before_relaxing": "Mo₃, Zr at 1.6 Å, Mo at 2.2 Å, Zr at 2.7 Å", "on_the_relaxed_bare_face": "each element's outermost atom lies at a depth of 0.0 Å for Mo and 1.5 Å for Zr", "note": "The lattice lengths are the unstrained crystal's, and the bare levels the strained film's.", "bare_work_function_eV": 4.8}, "fit": "1 cell of ZrMo₂(111) on 3 of Ti₂AlC(0001), with [1-10] along [1-100], in 24.2 Å² and 42 atoms; the film is strained by −1.5% and −1.5% in the plane and +1.0% along its normal", "values": {"work_of_separation_J_per_m2": 5.47, "shortest_distance_across_A": 2.79, "contact_potential_eV": -0.02}, "standard_errors": {}, "definitions": {"work_of_separation_J_per_m2": "The energy to part the interface into two relaxed slabs, with the film still strained.", "shortest_distance_across_A": "The shortest distance between an atom of the substrate and one of the film.", "contact_potential_eV": "The film's work function less the substrate's, on the bare faces that join."}, "search": ["the learned potential PET-MAD, with D3's dispersion, relaxed 48 placings of 6 pairs of endings, and has a work of separation of 5.88 J/m² for this one", "Ti₂AlC ends, before relaxing and in one cell of its face, in Ti, C at 1.1 Å, Ti at 2.3 Å", "ZrMo₂ ends, before relaxing and in one cell of its face, in Mo₃, Zr at 1.6 Å, Mo at 2.2 Å, Zr at 2.7 Å"], "other_endings": ["in the same DFT with Ti₂AlC ending in Al, Ti at 2.3 Å, which ranks 0.87 J/m² behind: contact potential +0.53 eV and work of separation 4.62 J/m², with a bare work function of 4.27 eV for Ti₂AlC and Mo–Al nearest across (its joined cell's furthest atom, of Al, moved 0.63 Å)", "in the same DFT with Ti₂AlC ending in Al, Ti at 2.3 Å and ZrMo₂ ending in Zr, Mo at 0.5 Å, Zr at 1.1 Å, Mo₃ at 2.7 Å, which ranks 1.24 J/m² behind: contact potential −0.67 eV and work of separation 4.32 J/m², with a bare work function of 4.27 eV for Ti₂AlC, a bare work function of 3.59 eV for ZrMo₂ and Mo–Al nearest across (its joined cell's furthest atom, of Al, moved 0.84 Å)"], "bonding": "shortest distance across 2.79 Å (Mo–Ti, the film's atom first); contacts within 1.17 times their covalent radii and 0.7 Å of both atoms' shortest: Mo–Ti 49.6 per nm² at 2.79–3.39 Å, Zr–Ti 4.1 per nm² at 3.68 Å", "structure": {"cell_A": [[0.0, 5.286, 0.0], [-4.578, -2.643, 0.0], [0.0, 0.0, 38.4]], "symbols": "Al Ti C Ti Al Ti C Ti Al Ti C Ti Al Ti C Ti Al Ti C Ti Al Ti C Ti Zr Mo Zr Mo Mo Mo Zr Mo Zr Mo Mo Mo Zr Mo Zr Mo Mo Mo", "substrate_atoms": 24, "positions_from_the_learned_potential_A": [[-3.05, 1.76, 6.69], [-1.52, 0.88, 8.93], [-3.05, -0.0, 10.09], [-3.05, 1.76, 11.23], [-1.53, 0.88, 13.48], [-3.04, 1.75, 15.75], [-3.03, 0.01, 16.87], [-1.52, 0.88, 18.23], [-4.57, -0.88, 6.69], [-3.05, 3.52, 8.93], [-4.58, 2.64, 10.09], [-4.58, -0.88, 11.23], [-3.05, -1.76, 13.48], [-0.01, 1.75, 15.75], [-0.02, 0.01, 16.87], [-3.05, 3.52, 17.97], [-1.52, 4.4, 6.69], [-4.58, 0.88, 8.93], [-1.52, 2.64, 10.09], [-1.52, 4.4, 11.23], [0.0, 3.52, 13.48], [-1.52, -0.87, 15.75], [-1.52, 2.61, 16.87], [-4.58, 0.88, 17.99], [-1.52, 0.89, 31.71], [-4.57, 0.88, 31.23], [-3.04, -1.76, 30.74], [-0.76, -0.44, 29.1], [-3.05, 0.89, 29.11], [-0.76, 2.21, 29.11], [-3.05, -1.76, 27.45], [-1.53, 0.89, 26.91], [-0.0, 3.53, 26.35], [-2.29, 2.2, 24.7], [-0.0, 0.88, 24.7], [-2.29, -0.44, 24.7], [-0.0, 3.52, 23.05], [-3.05, 3.52, 22.51], [-1.53, 0.88, 21.92], [-3.83, -0.43, 20.33], [-1.5, 3.53, 20.33], [-3.81, 2.18, 20.33]], "relaxed_positions_A": [[-3.05, 1.76, 6.69], [-1.52, 0.88, 8.93], [-3.05, -0.0, 10.09], [-3.05, 1.76, 11.23], [-1.53, 0.88, 13.48], [-3.04, 1.75, 15.76], [-3.04, 0.01, 16.88], [-1.53, 0.88, 18.27], [-4.57, -0.88, 6.69], [-3.05, 3.52, 8.93], [-4.58, 2.64, 10.09], [-4.58, -0.88, 11.23], [-3.05, -1.76, 13.48], [-0.02, 1.75, 15.76], [-0.02, 0.01, 16.88], [-3.05, 3.53, 18.0], [-1.52, 4.4, 6.69], [-4.58, 0.88, 8.93], [-1.52, 2.64, 10.09], [-1.52, 4.4, 11.23], [0.0, 3.52, 13.48], [-1.52, -0.86, 15.76], [-1.53, 2.63, 16.89], [-4.58, 0.88, 18.02], [-1.52, 0.89, 31.8], [-4.57, 0.88, 31.32], [-3.04, -1.76, 30.82], [-0.76, -0.44, 29.19], [-3.05, 0.89, 29.2], [-0.76, 2.21, 29.2], [-3.05, -1.76, 27.54], [-1.53, 0.89, 27.0], [-0.0, 3.53, 26.44], [-2.29, 2.2, 24.78], [-0.01, 0.88, 24.78], [-2.29, -0.44, 24.78], [-0.01, 3.52, 23.11], [-3.05, 3.53, 22.59], [-1.53, 0.89, 21.95], [-3.83, -0.43, 20.37], [-1.52, 3.54, 20.37], [-3.81, 2.19, 20.37]], "largest_force_eV_per_A": 0.015}, "run_times": ["structure search with the learned potential PET-MAD and D3 (42 atoms): 106 s on 16 vCPUs (AMD EPYC).", "r²SCAN+rVV10 relaxation of a slab in our DFT code, 7 runs (18 to 42 atoms): 27 to 117 s each on 16 vCPUs (AMD EPYC, Intel Xeon).", "r²SCAN+rVV10 single point of a slab in our DFT code, 7 runs (18 to 42 atoms): 19 to 162 s each on 16 vCPUs (AMD EPYC, Intel Xeon)."]}